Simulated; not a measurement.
{"material": "amorphous SiO₂/largely crystalline HfO₂ with an oxide layer of 50% Ac and 50% P", "family": "dipole layers between amorphous silica and largely crystalline hafnia", "design": {"dopant": "P", "codopant": "Ac", "share": 50}, "added_cations_1e14_per_cm2": {"Ac": 3.63, "P": 3.63}, "method": "Learned potentials made this structure. NEP89 quenched the two films, and PET-MAD relaxed them, and then, with every mass set to 25 u, melted the middle of the stack at 5000 K, held it at 3200 K for 4.5 ps, cooled it to 1400 K in 9 ps and then to 100 K, and relaxed it. r²SCAN at 500 eV (PAW, Γ point, dipole correction) then relaxed it for up to 12 steps, towards 0.12 eV/Å. Atoms tagged 0 stayed where the potentials put them, and those tagged 2 moved as one body. The undoped stacks' and crystalline oxides' values were calculated beforehand in the DFT code, with the same PAW files. A threshold shift is the vacuum step of a blank, which is the same stack with a layer of HfO₂, less this stack's. In trials with P alone, no chain of bonds joined the silica to the hafnia in 3 of 16 cells. The shift of such a cell is that of two separate faces with the oxide between them, and not of a bonded gate stack.", "check_against_measurements": "This method missed its check: for six elements, differences between mean shifts were 0.32 V off, where 0.25 was allowed and predicting no change gives 0.44. That supports a large change's direction, and not its size. The other quantities are unchecked. No measured shift was compared for Ac. No measured shift was compared for P.", "limits": "There is no silicon channel, gate metal or fixed charge, and the layer was put at the interface by hand. The potentials have no explicit long-range electrostatics. PET-MAD's energies favour large dipoles more than r²SCAN's do, so it probably exaggerates differences between layers. The slab's free faces can set its gap. The melt's height is fixed by an assumed volume for each oxide, which the added thickness mostly repeats.", "note": "This is one small glass. Its step scatters from glass to glass by 0.6 to 1.2 V, depending on the layer, so only the mean of many is a prediction. A state's shares are as the DFT code divides it among the atoms, and another division would give other shares.", "zero_of_the_shifts": "The blank only adds HfO₂ to HfO₂, which should shift nothing, yet its vacuum step lies 0.26 ± 0.05 V from that of the stack with no layer, for an unknown cause. So the zero of these shifts is unsure by about that much, and those from the blank were mostly more negative than the measured ones.", "threshold_shift_of_all_cells_V": {"mean": -0.328, "standard_error": 0.091, "cells": 127, "mean_from_the_stack_with_no_layer": -0.067}, "r2SCAN": {"vacuum_step_hafnia_less_silica_eV": -0.946, "slab_gap_eV": 4.087, "highest_filled_state_shares": {"Si": 0.0, "O": 0.95, "Hf": 0.01, "P": 0.04, "Ac": 0.01}, "lowest_empty_state_shares": {"Si": 0.0, "O": 0.39, "Hf": 0.6, "P": 0.0, "Ac": 0.0}, "threshold_shift_V": -0.598, "largest_force_left_eV_per_angstrom": 0.741, "dopants": {"Ac": {"effective_coordination_number": 6.51, "oxygen_bond_angstrom": 2.567, "share_of_its_oxygens_on_Si": 0.0, "share_of_its_oxygens_on_Hf": 0.78}, "P": {"effective_coordination_number": 3.89, "oxygen_bond_angstrom": 1.549, "share_of_its_oxygens_on_Si": 0.0, "share_of_its_oxygens_on_Hf": 0.62}}, "Si_O_Si_bridges": 48, "oxygens_on_one_Si": 0, "O_O_bonds": 0}, "structure_from_the_learned_potentials": {"cell_angstrom": [10.5, 10.5, 30.0], "elements": "Si O Si Si Si O O O O Si O O Si O O O O O Si O O Si O O Si Si O Si O Si O O O O Si O O Si O Si O O O Si Si O Si Si Si O Si O O O Si O O O O O O O O Si O O O O O Si O O Hf O Hf O O O O O O Hf O O O Hf Hf O Hf O O Hf Hf Hf O O Hf O Hf O O Hf Hf Hf O Hf O O O Hf O O Hf Hf Hf O O O O O O Hf O O Hf O O O O O O O O O O Hf O O Hf Hf O O O O P O O O Ac O P O O P O O O Ac O O O Ac O O P Ac O O", "tags": "000010011100010000011100110110011101101110000110110000111001101111001000221212122212212122222111211121122122221122122121122111222221111112111111111111111111111111111111", "positions_angstrom": [[8.664, 9.329, 6.151], [10.185, 8.838, 6.09], [7.684, 6.596, 6.004], [7.259, 2.282, 8.43], [7.853, 8.845, 11.542], [2.057, 10.131, 6.072], [5.978, 1.662, 7.636], [2.684, 5.503, 11.164], [4.421, 7.386, 11.846], [2.818, 2.39, 8.968], [9.453, 3.037, 5.157], [3.985, 9.291, 7.547], [4.941, 5.082, 6.177], [10.088, 10.39, 9.293], [10.035, 4.465, 7.406], [1.264, 8.725, 8.136], [8.048, 9.364, 7.671], [1.68, 3.224, 8.203], [7.469, 8.053, 8.471], [3.604, 9.759, 12.479], [3.576, 7.3, 9.391], [2.027, 9.886, 12.106], [6.226, 5.941, 5.661], [8.746, 0.332, 5.541], [5.283, 4.362, 9.088], [3.946, 6.371, 10.686], [8.416, 2.32, 7.315], [9.127, 0.744, 10.299], [4.181, 3.192, 9.218], [5.539, 1.998, 6.09], [4.389, 0.881, 5.82], [0.362, 6.159, 12.233], [0.078, 7.98, 10.368], [7.818, 1.377, 9.626], [3.386, 0.126, 6.862], [2.263, 2.001, 10.424], [0.5, 4.906, 9.869], [2.026, 5.938, 6.025], [8.604, 10.269, 11.457], [4.822, 8.957, 11.71], [6.769, 3.716, 9.011], [6.88, 1.986, 5.168], [7.811, 8.13, 5.403], [4.512, 8.522, 8.848], [0.859, 4.606, 8.32], [10.082, 1.902, 10.906], [1.068, 2.122, 11.465], [1.22, 8.806, 6.514], [1.151, 5.053, 11.355], [5.164, 5.359, 10.348], [9.922, 4.499, 5.777], [8.8, 5.603, 5.382], [1.813, 5.718, 7.626], [5.887, 7.891, 8.33], [10.455, 7.707, 11.974], [1.097, 3.604, 12.12], [6.374, 9.051, 12.202], [4.932, 5.23, 7.781], [3.539, 5.602, 5.559], [1.875, 9.82, 10.489], [1.4, 0.894, 12.575], [0.9, 5.006, 5.261], [4.799, 9.457, 10.153], [0.693, 9.228, 9.535], [7.769, 8.174, 10.052], [8.901, 7.929, 12.407], [4.967, 3.49, 5.866], [1.839, 7.519, 5.772], [1.034, 8.728, 12.699], [8.409, 1.913, 5.744], [7.998, 6.759, 7.619], [3.024, 1.074, 8.105], [6.259, 5.272, 23.317], [7.371, 3.522, 23.026], [4.65, 0.073, 20.801], [10.092, 0.019, 22.829], [5.975, 3.441, 19.22], [7.702, 1.773, 24.84], [7.887, 8.267, 17.522], [4.893, 1.769, 24.792], [10.091, 3.515, 22.825], [3.595, 0.019, 24.416], [1.801, 5.404, 17.35], [2.123, 0.018, 23.024], [7.373, 0.024, 23.027], [1.884, 8.65, 19.235], [1.008, 1.769, 23.306], [5.956, 5.246, 21.139], [1.009, 8.769, 23.308], [2.451, 8.77, 24.838], [2.45, 1.772, 24.832], [8.847, 3.519, 24.414], [1.009, 5.268, 23.307], [9.954, 3.44, 20.663], [8.463, 0.113, 19.031], [8.696, 8.572, 20.518], [6.26, 8.773, 23.315], [6.141, 6.988, 19.249], [9.939, 6.999, 20.815], [8.713, 5.383, 20.704], [4.843, 0.022, 22.832], [4.598, 7.034, 20.669], [1.08, 1.655, 14.752], [8.846, 0.021, 24.415], [7.704, 5.27, 24.843], [7.278, 1.767, 19.585], [10.145, 1.77, 24.785], [4.894, 5.27, 24.791], [2.121, 7.019, 23.025], [6.257, 1.772, 23.316], [5.915, 0.072, 19.194], [0.716, 5.229, 21.163], [3.596, 7.018, 24.417], [3.593, 3.519, 24.416], [9.976, 0.077, 20.672], [10.09, 7.018, 22.825], [4.893, 8.769, 24.788], [3.564, 1.691, 20.491], [2.45, 5.269, 24.837], [0.736, 8.787, 21.143], [6.024, 1.771, 21.205], [8.849, 7.019, 24.416], [7.703, 8.775, 24.842], [0.666, 1.75, 21.106], [4.523, 3.579, 20.698], [3.44, 5.39, 21.013], [4.842, 7.02, 22.832], [10.145, 5.267, 24.782], [4.842, 3.519, 22.833], [2.122, 3.521, 23.02], [10.145, 8.764, 24.784], [1.61, 3.713, 15.12], [3.449, 8.962, 20.555], [3.291, 6.999, 18.998], [8.486, 3.384, 19.116], [7.102, 8.884, 19.372], [3.477, 8.251, 15.821], [7.371, 7.023, 23.032], [1.988, 5.318, 19.401], [7.193, 5.066, 19.475], [3.399, 3.919, 19.062], [5.977, 8.778, 21.149], [0.635, 1.758, 16.697], [0.617, 7.032, 19.228], [7.836, 6.88, 16.723], [0.641, 3.7, 19.042], [3.121, 2.122, 14.263], [1.299, 8.492, 17.091], [9.722, 10.086, 16.888], [1.979, 10.295, 15.472], [2.52, 9.236, 16.444], [9.813, 0.451, 14.565], [8.139, 5.751, 17.794], [8.706, 1.645, 14.71], [3.116, 9.884, 17.757], [3.889, 4.667, 14.563], [8.297, 1.501, 16.21], [10.288, 4.4, 16.672], [3.657, 3.148, 16.506], [0.69, 10.344, 19.052], [8.691, 1.72, 20.99], [4.039, 6.034, 16.587], [6.434, 6.668, 16.213], [7.656, 1.673, 13.696], [3.18, 3.426, 15.066], [2.401, 1.885, 18.294], [9.022, 6.813, 15.801], [9.777, 2.832, 14.626]]}, "structure_after_r2SCAN": {"cell_angstrom": [10.5, 10.5, 30.0], "elements": "Si O Si Si Si O O O O Si O O Si O O O O O Si O O Si O O Si Si O Si O Si O O O O Si O O Si O Si O O O Si Si O Si Si Si O Si O O O Si O O O O O O O O Si O O O O O Si O O Hf O Hf O O O O O O Hf O O O Hf Hf O Hf O O Hf Hf Hf O O Hf O Hf O O Hf Hf Hf O Hf O O O Hf O O Hf Hf Hf O O O O O O Hf O O Hf O O O O O O O O O O Hf O O Hf Hf O O O O P O O O Ac O P O O P O O O Ac O O O Ac O O P Ac O O", "tags": "000010011100010000011100110110011101101110000110110000111001101111001000221212122212212122222111211121122122221122122121122111222221111112111111111111111111111111111111", "positions_angstrom": [[8.664, 9.329, 6.151], [10.185, 8.838, 6.09], [7.684, 6.596, 6.004], [7.259, 2.282, 8.43], [7.866, 8.841, 11.548], [2.057, 10.131, 6.072], [5.978, 1.662, 7.636], [2.684, 5.495, 11.147], [4.418, 7.39, 11.849], [2.823, 2.395, 8.964], [9.453, 3.037, 5.157], [3.985, 9.291, 7.547], [4.941, 5.082, 6.177], [10.077, 10.369, 9.304], [10.035, 4.465, 7.406], [1.264, 8.725, 8.136], [8.048, 9.364, 7.671], [1.68, 3.224, 8.203], [7.469, 8.053, 8.471], [3.63, 9.78, 12.457], [3.578, 7.302, 9.397], [2.054, 9.914, 12.107], [6.226, 5.941, 5.661], [8.746, 0.332, 5.541], [5.285, 4.365, 9.09], [3.948, 6.368, 10.694], [8.416, 2.32, 7.315], [9.131, 0.734, 10.309], [4.188, 3.189, 9.205], [5.539, 1.998, 6.09], [4.389, 0.881, 5.82], [0.389, 6.172, 12.252], [0.106, 7.981, 10.395], [7.832, 1.384, 9.625], [3.386, 0.126, 6.862], [2.257, 2.028, 10.414], [0.501, 4.9, 9.872], [2.026, 5.938, 6.025], [8.585, 10.288, 11.481], [4.834, 8.956, 11.713], [6.771, 3.718, 9.0], [6.88, 1.986, 5.168], [7.811, 8.13, 5.403], [4.512, 8.522, 8.848], [0.859, 4.606, 8.32], [10.095, 1.874, 10.929], [1.08, 2.125, 11.473], [1.22, 8.806, 6.514], [1.152, 5.058, 11.363], [5.17, 5.364, 10.346], [9.922, 4.499, 5.777], [8.8, 5.603, 5.382], [1.813, 5.718, 7.626], [5.887, 7.891, 8.33], [10.479, 7.722, 12.007], [1.086, 3.607, 12.129], [6.387, 9.036, 12.203], [4.932, 5.23, 7.781], [3.539, 5.602, 5.559], [1.879, 9.837, 10.489], [1.502, 0.938, 12.578], [0.9, 5.006, 5.261], [4.817, 9.45, 10.151], [0.702, 9.222, 9.546], [7.785, 8.187, 10.048], [8.918, 7.94, 12.413], [4.967, 3.49, 5.866], [1.839, 7.519, 5.772], [1.042, 8.776, 12.713], [8.409, 1.913, 5.744], [7.998, 6.759, 7.619], [3.024, 1.074, 8.105], [7.67, 5.507, 23.125], [8.781, 3.757, 22.834], [6.096, 0.376, 20.594], [11.503, 0.255, 22.637], [7.437, 3.689, 18.982], [9.112, 2.008, 24.648], [8.894, 8.593, 17.334], [6.303, 2.004, 24.6], [11.502, 3.75, 22.632], [5.005, 0.254, 24.223], [3.15, 5.651, 17.157], [3.533, 0.254, 22.831], [8.783, 0.259, 22.835], [3.298, 8.864, 18.984], [2.418, 2.004, 23.114], [7.394, 5.436, 20.975], [2.42, 9.004, 23.116], [3.861, 9.005, 24.646], [3.86, 2.007, 24.639], [10.257, 3.754, 24.221], [2.42, 5.503, 23.114], [11.377, 3.694, 20.46], [9.89, 0.198, 18.976], [10.08, 8.68, 20.373], [7.67, 9.008, 23.123], [7.535, 7.215, 19.157], [11.39, 7.219, 20.63], [10.155, 5.614, 20.509], [6.254, 0.257, 22.64], [5.975, 7.289, 20.459], [1.694, 1.992, 14.708], [10.257, 0.257, 24.223], [9.114, 5.505, 24.65], [8.763, 2.011, 19.145], [11.555, 2.005, 24.593], [6.304, 5.506, 24.599], [3.532, 7.254, 22.832], [7.667, 2.007, 23.124], [7.324, 0.318, 18.98], [2.178, 5.463, 20.993], [5.006, 7.253, 24.224], [5.003, 3.754, 24.223], [11.422, 0.323, 20.48], [11.5, 7.253, 22.633], [6.304, 9.004, 24.596], [4.97, 1.943, 20.251], [3.86, 5.504, 24.645], [2.182, 9.003, 20.95], [7.482, 2.02, 20.96], [10.26, 7.255, 24.224], [9.114, 9.011, 24.65], [2.088, 1.977, 20.952], [5.975, 3.779, 20.444], [4.89, 5.602, 20.789], [6.252, 7.255, 22.64], [11.555, 5.502, 24.589], [6.252, 3.755, 22.641], [3.532, 3.756, 22.828], [11.556, 9.0, 24.592], [2.323, 4.01, 14.825], [4.887, 9.259, 20.252], [4.698, 7.232, 18.776], [9.954, 3.743, 18.844], [8.47, 9.125, 19.284], [4.469, 8.524, 15.286], [8.782, 7.258, 22.84], [3.46, 5.526, 19.183], [8.589, 5.337, 19.308], [4.877, 4.14, 18.772], [7.348, 9.042, 21.008], [1.777, 2.005, 16.629], [2.035, 7.236, 19.032], [8.967, 7.246, 16.498], [2.114, 3.914, 18.901], [3.659, 2.326, 13.885], [2.552, 8.583, 16.921], [10.967, 10.019, 16.796], [2.699, 10.431, 15.256], [3.576, 9.44, 16.082], [10.337, 0.856, 14.852], [9.351, 6.119, 17.549], [9.322, 2.019, 15.402], [4.333, 10.114, 17.29], [4.535, 4.872, 13.95], [9.28, 1.763, 16.966], [11.436, 4.757, 16.776], [4.561, 3.466, 15.973], [2.102, 10.552, 18.857], [10.127, 2.006, 20.636], [5.153, 6.214, 16.02], [7.619, 6.9, 15.931], [8.027, 2.093, 14.71], [3.884, 3.674, 14.601], [3.77, 2.109, 17.983], [10.19, 7.398, 15.629], [10.355, 3.196, 15.08]]}, "run_times": ["melt and quench of 2 cells with the learned potential PET-MAD, 64 runs (168 atoms): 2,144 to 7,727 s each on 4 vCPUs (AMD EPYC, Intel Xeon).", "r²SCAN relaxation, 127 runs (168 atoms): 392 to 2,006 s each on 16 vCPUs (AMD EPYC, Intel Xeon).", "HSE06 single point, 4 runs (168 atoms): 931 to 1,715 s each on 16 vCPUs (AMD EPYC, Intel Xeon)."]}